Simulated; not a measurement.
{"formula": "Y3Se2", "space_group": "P-3m1", "property": "relaxed structure and formation energy", "method": {"name": "r²SCAN+rVV10", "program": "dft", "known_error": "On compounds with a large volume per atom in our tests, it missed measured formation enthalpies by 0.06 eV per atom and volumes by 1.7% on average. Its competing phases and elements may have used any of our builds. Put on one zero, their energies agreed within 0.13 meV per atom in nine of ten, but about one magnetic run in fifty ended in another state."}, "notes": ["A learned potential took the relaxation's first steps, and DFT finished it. No distortion of lower symmetry was looked for, except any that an order of spins or orbitals brings, so the crystal may be unstable against one.", "The hull is built from a list of measured and predicted phases of these elements, in the same method. Most of those were relaxed by a learned potential and then loosely by DFT, which in a few left the potential's cell as it was.", "In our tests the cohesive energies of 22 transition metals missed by 0.4 eV per atom on average, and a compound carries its elements' errors in proportion.", "The states at the Fermi level are averaged over about 0.1 eV.", "A label such as Y1 counts that element's sites, in the structure's order.", "The formation energy is relative to hcp Y (ferromagnetic in r²SCAN+rVV10, unlike the real metal; the moments lower that metal by about 40 meV per Y atom) and trigonal Se."], "caution": "Some of these results are doubtful; see the notes after them.", "structure": {"cell": {"a": 3.906, "c": 9.922}, "sites": [["Y", "1a", 0, 0, 0], ["Y", "2d", "1/3", "2/3", 0.3579], ["Se", "2d", "1/3", "2/3", 0.8252]], "relaxed_in": "r²SCAN+rVV10", "before_relaxation": {"source": "a calculated one from the Alexandria database", "space_group": "P-3m1", "cell": {"a": 3.911, "c": 10.043}, "sites": [["Y", "1a", 0, 0, 0], ["Y", "2d", "1/3", "2/3", 0.3596], ["Se", "2d", "1/3", "2/3", 0.825]]}}, "values": {"formation_energy_eV_per_atom": -1.601, "energy_above_hull_meV_per_atom": 39, "cohesive_energy_eV_per_atom": 5.29, "band_gap_eV": 0.0, "states_at_fermi_level_per_eV_per_atom": 0.6, "unenhanced_sommerfeld_coefficient_mJ_per_K2_per_mol_of_atoms": 1.41, "density_g_per_cm3": 5.38, "volume_Å3_per_atom": 26.22, "magnetic_order": "ferromagnetic", "kind_of_order_is_decided_in_this_method": false, "net_moment_μB_per_formula_unit": 0.89, "dimensions_of_bonding": 3, "is_polar": false, "nearest_neighbours_Å": {"Y–Se": 2.84}, "neighbours": {"Y1": "6 Se at 2.84 Å [YSe₆ octahedron, angles 87 to 93°]", "Y2": "3 Se at 2.90 Å and 3 Y at 3.61 Å", "Se": "6 Y (3 at 2.84 and 3 at 2.90 Å)"}, "lowest_mixture_of_other_formulas": [{"formula": "YSe", "space_group": "Fm-3m", "share_of_atoms": 0.8, "formation_energy_eV_per_atom": -2.041, "structure_is_from": "the Materials Project"}, {"formula": "Y", "share_of_atoms": 0.2}], "energy_above_that_mixture_meV_per_atom": 32}, "notes_on_the_results": {"notes": ["Through its 6 Se, Y1 shares edges with 12 Y, and corners with 6 Y (Y–Se–Y 179°). Through its 3 Se, Y2 shares edges with 3 Y, and corners with 9 Y (Y–Se–Y 85 to 179°).", "The crystal lies 39 meV per atom above another structure of this formula, one from Alexandria in space group R-3m. That structure has a formation energy of −1.640 eV per atom and 26.3 Å³ per atom, and is listed with 5 atoms in its primitive cell. On its own mesh of k-points, that structure's gap is zero in r²SCAN+rVV10 (a full calculation may find another magnetic order, and a gap that differs by about 1 eV).", "The magnetic order is undecided, since the lowest states are too close to rank with confidence. DFT often gives a metal weak moments that the real one lacks, so this one's may not be real."]}, "run_times": {"relaxation_and_ground_state": ["The learned potential PET-MAD, first guess at the structure, which DFT may not use (5 atoms): 10 s on 4 vCPUs (Intel Xeon).", "r²SCAN+rVV10 single point, 8 runs: from 6 s (5 atoms, 243 k-points, light settings) to 51 s (10 atoms, 162 k-points, spin-polarised, light settings) on 4 vCPUs (AMD EPYC), summing to 2.5 min.", "r²SCAN+rVV10 single point, 7 runs (spin-polarised): from 12 s (5 atoms, 882 k-points) to 27 s (10 atoms, 200 k-points, light settings) on 16 vCPUs (AMD EPYC), summing to 2.2 min.", "r²SCAN+rVV10 relaxation, 2 runs (spin-polarised): 24 s (5 atoms, 400 k-points, 5 steps) and 29 s (10 atoms, 441 k-points, 4 steps) on 16 vCPUs (AMD EPYC).", "r²SCAN+rVV10 single point with band energies (5 atoms, 882 k-points, bands at 235 k-points, spin-polarised): 17 s on 16 vCPUs (AMD EPYC).", "Together these used 65 vCPU-minutes."]}}